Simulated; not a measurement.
{"formula": "MnTi2SbO8", "space_group": "Cmmm", "property": "Mössbauer parameters", "of": {"nucleus": "121Sb"}, "method": {"name": "r²SCAN", "program": "dft", "known_error": "In our tests its isomer shifts missed 16 measured ones by 0.5 mm/s on average, and its quadrupole couplings missed 83 measured ones of various elements, three of them Sb's, by 10% in the median."}, "notes": ["The parameters are for atoms at rest. Velocities are for the γ ray of 37.13 keV. They are calculated without the U, on the structure and in the magnetic order that r²SCAN+U gave. The coupling is eQVzz, for the ground level's tabulated quadrupole moment Q of −543 mb (Stone, IAEA, INDC(NDS)-0833, 2021).", "The hyperfine field rests on the calculated magnetic order, leaves out its orbital and dipolar parts, and isn't given as a value. At Sb in Pd₂MnSb it was 15% too large (Phys. Rev. C 13, OSTI 7362589).", "The isomer shift is against InSb, from the density at the nucleus by a straight line that is fitted to the measured shifts of 16 sites. In our tests that line put InSb itself at +0.47 mm/s, and not at zero. How well it ranks similar crystals hasn't been tested.", "Spin–orbit coupling is left out, which can move the gradients at and beside Sb. In our tests it moved some heavy elements' by next to nothing, and Bi's in Bi₂Se₃ by over half.", "The gradients are those of the magnetic state, whose order, uneven filling of the orbitals or slight distortion can give a site a gradient or an asymmetry that the structure's symmetry forbids.", "The remaining notes are on the crystal's structure and ground state.", "In our tests on oxides, the gap in r²SCAN with a U missed measured ones by 0.5 eV on average, and was about as often too wide as too narrow.", "r²SCAN+U can choose the wrong magnetic order, or give one to a crystal that really has none."], "caution": "The crystal's structure or ground state is in some doubt; see the notes after the results.", "structure": {"cell": {"a": 6.547, "b": 6.652, "c": 5.97}, "sites": [["Mn", "2a", 0, 0, 0], ["Ti", "4l", 0, 0.5, 0.2388], ["Sb", "2d", 0, 0, 0.5], ["O", "4i", 0, 0.3161, 0], ["O", "4j", 0, 0.3038, 0.5], ["O", "8o", 0.1946, 0, 0.2475]], "relaxed_in": "r²SCAN+U (U = 1.7 eV on Mn and 1.4 eV on Ti)", "starting_structure": "a calculated one from the Alexandria database"}, "values": {"sites": {"Sb": {"isomer_shift_mm_per_s": 8.02, "quadrupole_coupling_mm_per_s": 2.69, "Vzz_1e21_V_per_m2": -6.14, "asymmetry": 0.31, "Vzz_axis": "along c", "contact_hyperfine_field_T": null}}}, "ground_state": {"method": "r²SCAN+U", "program": "dft", "energy_above_hull_meV_per_atom": 7, "magnetic_order": "antiferromagnetic"}, "notes_on_the_results": {"notes": ["At Sb the calculation gives a contact hyperfine field of zero.", "By Löwdin's projections, Sb's valence shell holds 0.99 s and 1.74 p electrons, of which the p orbital along the axis of Vzz holds 0.59 electrons, and the two across it 0.58 each on average. These counts move charge from anions to cations, so they compare only between sites with like neighbours, and to about 0.03 electron. In our tests an imbalance of under 0.2 electron followed the gradient poorly. In a few test crystals an s electron was worth about −19 mm/s of shift, and a p electron +1.", "The remaining notes are on the crystal's structure and ground state.", "The electrons with a U may settle in several states, and this is the lowest that a search found in this cell."]}, "run_times": {"this_property": ["r²SCAN single point (24 atoms, 32 k-points, spin-polarised): 40 s on 4 vCPUs (AMD EPYC).", "r²SCAN single point, 2 runs (24 atoms, 144 k-points, spin-polarised): 33 to 47 s each on 16 vCPUs (AMD EPYC).", "r²SCAN single point with electric field gradients (24 atoms, 144 k-points, spin-polarised): 33 s on 16 vCPUs (AMD EPYC).", "Together these used 33 vCPU-minutes."]}}